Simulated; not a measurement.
{"formula": "Tm2SiI2", "space_group": "R-3m", "property": "refractive index and optical absorption", "method": {"name": "r²SCAN+rVV10 by independent particles, moved to HSE06's gap, without excitons, local fields, phonons or spin–orbit coupling", "program": "our DFT code", "known_error": "In our test on PbTe, whose gap spin–orbit coupling nearly closes, this method falsely made it a solar cell of 28% efficiency."}, "notes": ["Local fields would lower the index and the absorption most for light polarised perpendicular to its layers. In our tests on four layered semiconductors, that index less the one within the layers was 0.2 to 0.6 too high, so a large birefringence may be half the real one, and a small one many times too small or of the wrong sign. If p, d or f levels of I form a band edge, spin–orbit coupling mixes them, which can shrink the spread between polarisations. The 4f electrons of Tm are held in the core, so every transition from or to them is missing, and the real crystal can absorb light below these onsets.", "Coordinates of k are in the reciprocal axes of the conventional cell.", "The remaining notes are on the crystal's structure and ground state.", "Tm is calculated as trivalent, with its 4f electrons held in the core, so their moment and levels are left out. Its PAW file is pslibrary's, regenerated with an added f projector that was set by agreement with VASP.", "Tm's empty 4f level may really lie below the conduction band, and narrow the gap. Tm is really divalent in salts such as its diiodide, but is held trivalent here. So this crystal may really lie above a mixture that holds Tm²⁺.", "The ground state's values with spin–orbit coupling are our DFT code's without it, plus the changes that VASP finds in r²SCAN, since our DFT code can't add it with our PAW files that hold 4f electrons in the core."], "caution": "Some of these results are doubtful; see the notes after them.", "values": {"refractive_index_at_long_wavelengths": 3.47, "electronic_permittivity": 12.0, "refractive_index_at_589_nm": 2.57, "refractive_index_at_589_nm_by_polarisation": {"across c": 2.46, "along c": 3.25}, "birefringence_at_long_wavelengths": 0.982, "birefringence_at_589_nm": 0.791, "abbe_number": null, "onset_of_direct_absorption_at_1_per_μm_eV": 0.91, "onset_above_band_gap_eV": 0.51, "onset_of_direct_absorption_at_10_per_μm_eV": 0.94, "direct_absorption_at_589_nm_per_μm": 37, "efficiency_of_an_ideal_solar_cell_0.5_μm_thick_by_direct_absorption_percent": 7.3}, "structure": {"cell": {"a": 4.137, "c": 31.324}, "sites": [["Tm", "6c", 0, 0, 0.3816], ["Si", "3a", 0, 0, 0], ["I", "6c", 0, 0, 0.2219]], "relaxed_in": "r²SCAN+rVV10", "starting_structure": "a calculated one, made by putting other elements into a structure from the Materials Project or the Crystallography Open Database and relaxing it with the learned potential PET-OMat"}, "ground_state": {"method": "r²SCAN+rVV10", "program": "our DFT code", "energy_above_hull_meV_per_atom": 0, "magnetic_order_without_4f_moments": "none"}, "notes_on_the_results": {"notes": ["Spin–orbit coupling takes much of r²SCAN+rVV10's gap, so this spectrum, which lacks it, may be far from the real one.", "Every transition is moved up by 0.26 eV, which makes the least direct gap 0.91 eV, as in HSE06. The band gap in HSE06 is 0.40 eV, and without phonons nothing is absorbed between the two.", "The transition across r²SCAN+rVV10's least direct gap, at the zone-boundary point k = (0.5, 0, 0.5), is allowed: its Kane energy 2|p|²/m is 1.64 eV, as a mean over polarisations (2.5 across c and 0.00 along c).", "Some polarisation reaches 1 per μm at 0.91 eV, and at 1.50 eV all of them do, a spread of 0.59 eV. By axis, it is first reached at 0.91 eV across c and 1.50 eV along c.", "Up to 8 eV, the mean ε₂, smoothed by 0.1 eV, has peaks of 14 at 1.1 eV, 7.7 at 4.8 eV and 9.9 at 6.3 eV.", "Light of 589 nm lies above the direct gap, so the index there is the real part of a complex one, which we haven't tested and which can change fast with the wavelength. The mean index doesn't rise from 656 nm to 486, where it is 2.76 and 2.27, so it has no Abbe number.", "Sunlight (AM1.5G) offers 66.9 mA/cm² above the band gap of 0.40 eV, of which a film 500 nm thick on a mirror, with no reflection at its front, absorbs 52.1 by direct transitions. With only the radiative loss of a perfect absorber with that gap, a film's efficiency would be 7.3%.", "Spin–orbit coupling, which is left out, may take much of so narrow a gap or invert it, which would make this spectrum's edge false.", "The onsets share the error of HSE06's gap. We have no test on a narrow gap among heavy atoms with 4f electrons in the core, and in our tests on 56 compounds of Tl, Pb or Bi, HSE06 without spin–orbit coupling missed the measured gap by 0.5 eV on average, and was usually too wide.", "The remaining notes are on the crystal's structure and ground state.", "In r²SCAN+rVV10, a gap as narrow as this crystal's is often half the real one, or less."]}, "run_times": {"this_property": ["Our DFT code, HSE06 single point with band energies, 2 runs (5 atoms, 100 k-points): 51 s (bands at 2 k-points) and 2.3 min (bands at 6 k-points) on 16 vCPUs (Intel Xeon).", "Our DFT code, r²SCAN+rVV10 single point with independent-particle optics (5 atoms, 338 k-points, 169-point k-mesh for the optics, 68 bands, k·p interpolation between the k-points): 56 s on 4 vCPUs (Intel Xeon).", "Our DFT code, r²SCAN+rVV10 single point with independent-particle optics (5 atoms, 338 k-points, 1 k-point for the optics, 19 empty bands): 27 s on 4 vCPUs (Intel Xeon).", "Together these used 56 vCPU-minutes."]}}